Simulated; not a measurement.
{"formula": "Na2TlLaF8", "space_group": "Pmmm", "property": "band gap", "method": {"name": "HSE06, without phonons or spin–orbit coupling, but for the values that name the coupling", "program": "dft"}, "notes": ["The change that spin–orbit coupling makes to the gap is from HSE06 made self-consistent with it.", "Coordinates of k are in the reciprocal axes of the conventional cell."], "structure": {"cell": {"a": 3.9, "b": 5.514, "c": 7.784}, "sites": [["Na", "2q", 0, 0, 0.2343], ["Tl", "1f", 0.5, 0.5, 0], ["La", "1h", 0.5, 0.5, 0.5], ["F", "2m", 0, 0.2705, 0], ["F", "2n", 0, 0.2498, 0.5], ["F", "4v", 0.5, 0.2617, 0.2366]], "relaxed_in": "r²SCAN", "starting_structure": "a calculated one from the Alexandria database"}, "values": {"band_gap_eV": 5.01, "gap_type": "indirect", "valence_top_at": "zone-boundary point k = (0.5, 0, 0.5)", "conduction_bottom_at": "Γ", "least_direct_gap_eV": 5.1, "least_direct_gap_at": "Γ", "band_gap_with_spin_orbit_eV": 5.01, "least_direct_gap_with_spin_orbit_eV": 5.07}, "ground_state": {"method": "r²SCAN", "program": "dft", "energy_above_hull_meV_per_atom": 27, "band_gap_eV": 3.67, "band_gap_with_spin_orbit_eV": 3.68, "magnetic_order": "none"}, "notes_on_the_results": {"on_the_method": {"known_error": "In our tests on ten ionic halides to which it gave 4 to 6 eV, HSE06 was 1.1 to 2.6 eV narrower than the measured band gap."}}, "run_times": {"this_property": ["HSE06 single point with band energies, 2 runs (12 atoms, bands at 1 k-point): 14 s (32 k-points) and 21 s (45 k-points) on 16 vCPUs.", "HSE06+SOC single point with band energies (12 atoms, 45 k-points, bands at 1 k-point): 90 s on 16 vCPUs (Intel Xeon).", "Together these used 33 vCPU-minutes."]}}